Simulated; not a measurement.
{"formula": "SrSeO4", "space_group": "P2_1/c", "property": "the gap's shift by zero-point motion and by warming, and its slope", "method": {"name": "the gap with temperature, starting from the crystal as relaxed in r²SCAN", "program": "VASP 6.6.1; our DFT code; the learned potential PET-OMAD; the learned potential PET-MAD; the learned potential PET-OMat", "settings": {"functional": "r2SCAN"}, "run_in": "r²SCAN", "by_quantity": ["band gap: r²SCAN's gap plus its shift to 300 K, by r²SCAN's harmonic phonons, and in part a learned potential's expansion of a structure that it relaxed and DFT didn't", "slope of the gap with temperature, zero-point shift of the gap: r²SCAN's harmonic phonons, and in part a learned potential's expansion of a structure that it relaxed and DFT didn't"], "in_general": "Second-order perturbation theory (Allen, Heine and Cardona, non-adiabatic) shifts the ground state's band edges by PBEsol's or r²SCAN's harmonic phonons, corrected for long polar waves. Thermal expansion comes from a learned potential, which relaxes the crystal itself, and its effect from the ground state's method. Anharmonicity, spin–orbit coupling and excitons are omitted. PBE's zero-point shifts mostly lie within 25% of measured ones (Miglio and others, 2020), and slopes are usually too gentle. A run that names no functional takes r²SCAN where the tool allows that for the crystal, and otherwise PBEsol. In our tests on 15 crystals, r²SCAN's zero-point shifts were 40% over measured ones at the median. PBEsol's shifts are ABINIT's or Quantum ESPRESSO 7.5's, with our own pseudopotentials. r²SCAN's are VASP's, from displaced supercells. Our scripts join the sums and work out α, the expansion, supercells' force constants and, outside ABINIT, the longest waves."}, "caution": "Some of these results are doubtful; see the notes after them.", "values": {"zero-point_shift_of_the_gap_with_r²SCAN's_phonons_in_meV": -717, "shift_of_the_gap_at_300_K_from_the_static_crystal's_with_r²SCAN's_phonons_in_meV": -1081, "change_of_the_gap_with_temperature_near_300_K_with_r²SCAN's_phonons_in_meV/K": -1.868, "change_of_the_gap_with_temperature_near_300_K_at_a_fixed_lattice_with_r²SCAN's_phonons_in_meV/K": -1.741, "zero-point_shift_of_the_gap_at_a_fixed_lattice_with_r²SCAN's_phonons_in_meV": -697, "shift_of_the_gap_at_300_K_at_a_fixed_lattice_with_r²SCAN's_phonons_in_meV": -1034, "band_gap_at_300_K_with_r²SCAN's_phonons_in_eV": 3.59, "Fröhlich_coupling_α_of_the_more_strongly_coupled_carrier_with_r²SCAN's_phonons": 11.1}, "structure": {"cell": {"a": 6.871, "b": 7.355, "c": 8.665, "beta": 127.03}, "sites": [["Sr", "4e", 0.1787, 0.1567, 0.2795], ["Se", "4e", 0.3085, 0.665, 0.1935], ["O", "4e", 0.1165, 0.6621, 0.6148], ["O", "4e", 0.1913, 0.5047, 0.2469], ["O", "4e", 0.3287, 0.6099, 0.0194], ["O", "4e", 0.4108, 0.2152, 0.1241]], "relaxed_in": "r²SCAN", "starting_structure": "a measured one from the Crystallography Open Database"}, "notes_on_the_results": {"notes": ["The gap with temperature, by the non-adiabatic theory of Allen, Heine and Cardona in VASP, with r²SCAN's electrons and harmonic phonons in the ground state's own cell. Relaxed again in this calculation, the atoms move by up to 0.02 Å. Between the ground state's band edges this calculation has a gap of 4.53 eV.", "At a fixed lattice, zero-point motion moves the valence edge (at the zone-boundary point k = (0.5, 0, 0)) by +379 meV and the conduction edge (at Γ) by −317, and so the gap by −697. At 300 K these are +578, −456 and −1034 meV.", "For comparison, the long-range field of polar phonons alone would bind a hole by 458 meV (α = 11, with ⟨√m⟩² = 6.5 electron masses), and an electron by 133 meV (α = 3.2, with ⟨√m⟩² = 0.55 electron masses). That is Fröhlich's αħω, with ε∞ = 2.9, ε₀ = 8.2 and a mean polar phonon of 41 meV. The Born charges and ε∞ are by perturbation theory in our DFT code, with r²SCAN.", "The phonons' mean energy is 46 meV. The atoms' root mean square displacements along one axis at 0 and 300 K are, in pm: O 6.6 and 12.2; Se 3.7 and 8.3; Sr 4.2 and 9.4.", "The thermal expansion is by the quasi-harmonic approximation to first order, in the learned potential PET-OMAD, on a structure that the potential relaxed and DFT didn't. Put on the ground state's own cell, it changes the volume by +0.85% at 0 K and +1.92% at 300 K, by which temperature it has changed a by +0.78%, b by +0.68% and c by +0.52%. In r²SCAN that moves the gap by −21 and −47 meV, with a slope of −0.127 meV/K near 300 K. A second learned potential, PET-OMat, gives its own expansion, likewise of a structure that it relaxed, by which the gap in r²SCAN moves by −20 and −47 meV, with a slope of −0.134 meV/K. Such potentials' expansions are typically 10 to 20% off measurement, and they often err on which axis expands more.", "In all, the gap lies −717 meV from the static crystal's at 0 K, and −1081 meV at 300 K. Near 300 K it changes by −1.868 meV/K: −1.741 by vibrations and −0.127 by expansion. With r²SCAN's static gap of 4.67 eV, that leaves 3.59 eV at 300 K.", "The phonons were calculated in one supercell, of 48 atoms and with one wave vector for its electrons, and interpolated to a mesh of 12×10×10, with a correction for longer polar waves. Halving that mesh moves the shifts at 0 and 300 K by 32 and 13 meV, and the slope by 0.09 meV/K. A hole couples so strongly that it may well trap itself, which this theory leaves out. The sum's broadening, of 20 meV, makes the polar phonons' part of the slope a tenth or two too steep."], "on_the_method": {"caveats": ["A hole couples so strongly that it may well trap itself, which this theory leaves out.", "A second learned potential, PET-OMat, gives its own expansion, likewise of a structure that it relaxed, by which the gap in r²SCAN moves by −20 and −47 meV, with a slope of −0.134 meV/K. Such potentials' expansions are typically 10 to 20% off measurement, and they often err on which axis expands more."]}}, "run_times": {"this_calculation": ["Our DFT code, r²SCAN single point (24 atoms, 36 k-points): 11 s on 4 vCPUs (AMD EPYC).", "Our DFT code, r²SCAN single point, 7 runs (24 atoms, 120 k-points): 6 to 25 s each on 16 vCPUs, summing to 1.9 min.", "Our DFT code, r²SCAN DFPT permittivity and Born charges with their ground state (24 atoms, 36 k-points, further k-points of its own for the field's response): 16 s on 16 vCPUs (AMD EPYC).", "The learned potential PET-OMAD, relaxation, and quasi-harmonic phonons in supercells (24-atom unit cell): 2.2 min on 16 vCPUs (Intel Xeon).", "Our DFT code, r²SCAN single point with band energies, 7 runs (24 atoms): from 7 s (30 k-points, bands at 56 k-points) to 27 s (30 k-points, bands at 55 k-points) on 16 vCPUs, summing to 2.0 min.", "Our DFT code, r²SCAN single point with band energies, 2 runs (24 atoms, 36 k-points, bands at 11 k-points): 18 to 19 s each on 4 vCPUs (AMD EPYC).", "The learned potential PET-MAD, relaxation, and quasi-harmonic phonons in supercells (24-atom unit cell): 3.6 min on 16 vCPUs (Intel Xeon).", "The learned potential PET-OMat, relaxation, and quasi-harmonic phonons in supercells (24-atom unit cell): 2.3 min on 16 vCPUs (Intel Xeon)."]}}